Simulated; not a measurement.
{"formula": "Ti2NbRh2Al5", "space_group": "P4/mbm", "property": "Bader charges", "method": {"name": "r²SCAN, with Bader's analysis of the density", "program": "our DFT code", "known_error": "In our tests on over 100 crystals, our DFT code's and VASP's mean charges of an element differed by 0.01 e in the median, and by about 0.3 e at most, in perchlorates, where our DFT code's match a calculation with all the electrons."}, "notes": ["Sites are numbered by element in the order of the structure's list, and are given only where an element's atoms differ by 0.05 e or more.", "A Bader charge is not an oxidation state: in a salt it's usually smaller, and in an alloy it also counts how the atoms share the space.", "Our own script averages the atoms' charges, and gives any maximum of the density on a bond between two like atoms of a non-metal or metalloid to those atoms.", "Electrons between the atoms, as in an electride, count as an atom's unless the density has a maximum there."], "structure": {"cell": {"a": 8.781, "c": 4.056}, "sites": [["Ti", "4g", 0.1739, 0.6739, 0], ["Nb", "2a", 0, 0, 0], ["Rh", "4g", 0.376, 0.876, 0], ["Al", "2c", 0, 0.5, 0.5], ["Al", "8j", 0.07, 0.2072, 0.5]], "relaxed_in": "r²SCAN", "starting_structure": "a calculated one from the Alexandria database"}, "values": {"mean_charges_e": {"Ti": 1.36, "Nb": -0.06, "Rh": -3.53, "Al": 0.88}, "charges_of_unlike_sites_e": {"Al1": 1.42, "Al2": 0.75}, "mean_basin_volumes_Å3": {"Ti": 11.3, "Nb": 20.3, "Rh": 28.4, "Al": 11.3}}, "ground_state": {"method": "r²SCAN", "program": "our DFT code", "energy_above_hull_meV_per_atom": 76, "magnetic_order": "none"}, "run_times": {"this_property": ["Our DFT code, r²SCAN single point with Bader charges (20 atoms, 300 k-points): 30 s on 16 vCPUs (Intel Xeon)."]}}